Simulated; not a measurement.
{"formula": "Ba3Fe3O8", "space_group": "Amm2", "property": "magnetic moments under pressure", "method": {"name": "r²SCAN+U (U = 2.5 eV on Fe), from cells of slightly less and more volume with the shape and atoms relaxed, at 0 K", "program": "dft", "known_error": "In our tests of r²SCAN on three strongly magnetic metals, the net moment's fall with pressure was within 12% of the measured one in two of them, but three times too small in YFe₂, and in 29 crystals whose d ln m/d ln V was 1 or more, another meta-GGA found no magnetic order in half, and typically differed by a factor of two in the rest."}, "notes": ["The remaining notes are on the crystal's structure and ground state.", "r²SCAN+U can choose the wrong magnetic order, or give one to a crystal that really has none."], "caution": "Some of these results are doubtful; see the notes after them.", "values": {"log_moment_slope_with_log_volume": 0.13, "hydrostatic_bulk_modulus_GPa": 104}, "structure": {"cell": {"a": 13.991, "b": 5.706, "c": 10.031}, "sites": [["Ba", "2a", 0, 0, 0], ["Ba", "2b", 0.5, 0, 0.0032], ["Ba", "4c", 0.1472, 0, 0.6677], ["Ba", "4c", 0.3368, 0, 0.3268], ["Fe", "4c", 0.0943, 0, 0.3372], ["Fe", "4c", 0.2384, 0, 0.0166], ["Fe", "4c", 0.4105, 0, 0.6374], ["O", "2a", 0, 0, 0.4897], ["O", "2b", 0.5, 0, 0.4897], ["O", "4c", 0.1652, 0, 0.1695], ["O", "4d", 0, 0.231, 0.265], ["O", "4e", 0.5, 0.2137, 0.7336], ["O", "8f", 0.1801, 0.2422, 0.9105], ["O", "8f", 0.3344, 0.248, 0.0835]], "relaxed_in": "r²SCAN+U (U = 2.5 eV on Fe)", "starting_structure": "a calculated one from the Materials Project"}, "ground_state": {"method": "r²SCAN+U", "program": "dft", "energy_above_hull_meV_per_atom": 62, "magnetic_order": "ferrimagnetic"}, "notes_on_the_results": {"notes": ["With 2% less and more volume (steps of 0.02 in ln V), and the shape and atoms relaxed, in the same magnetic order, the pressure changes by +2.18 and −1.97 GPa, which is a bulk modulus of 104 GPa. Each 1% of volume changes a by 0.35%, b by 0.27% and c by 0.38%.", "The integral of the spin density's size, which is 0.94 μB per atom, changes by −0.27% when squeezed and by +0.25% when stretched, so d ln m/d ln V is 0.13. The net moment doesn't change.", "Its elastic constants didn't settle whether the structure is mechanically stable, and these results are for it with its symmetry kept.", "The remaining notes are on the crystal's structure and ground state.", "Another structure of this formula, one from the Materials Project in space group Pmma, lies 27 meV per atom below the crystal.", "In its magnetic order, a distortion strains the crystal by up to 0.2% and shifts atoms by up to 0.09 Å, which is averaged out in the structure that is given.", "The crystal comes out as a metal with its U, which suits insulators: a U favours moments, and an order of charges or orbitals that would open a gap can be missed."]}, "run_times": {"this_property": ["r²SCAN+U relaxation in a fixed cell, 7 runs (28 atoms, 243 k-points, spin-polarised): from 3.7 min (9 steps) to 10 min (6 steps) on 16 vCPUs, summing to 39 min."]}}